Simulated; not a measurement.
{"formula": "C13H12BF2N3", "space_group": "P-1", "property": "electric field gradients and quadrupole couplings", "method": {"name": "r²SCAN+rVV10", "program": "dft", "known_error": "In our tests on 74 crystals, 83 quadrupole couplings of various elements lay typically 10% from the measured ones, and within 25% four times in five, though small ones can be far off."}, "notes": ["The gradients are for atoms at rest. Vzz is the tensor's principal value of largest size. A coupling is the size of eQVzz/h, for the isotope's tabulated quadrupole moment Q (Stone, IAEA, INDC(NDS)-0833, 2021). A site's number counts its element's sites in the structure's order.", "Our tests had no ²H, and no ¹⁴N in a molecule. Where water or a CH₃, NH₃ or NH₄ group turns, a measured coupling is an average, and can be far smaller."], "caution": "Some of these results are doubtful; see the notes after them.", "structure": {"cell": {"a": 7.326, "b": 8.293, "c": 10.753, "alpha": 69.72, "beta": 72.85, "gamma": 70.34}, "sites": [["C", "2i", 0.0289, 0.4797, 0.1982], ["C", "2i", 0.0368, 0.4506, 0.6911], ["C", "2i", 0.068, 0.6279, 0.8172], ["C", "2i", 0.2, 0.4928, 0.594], ["C", "2i", 0.2056, 0.1079, 0.458], ["C", "2i", 0.2349, 0.6683, 0.7206], ["C", "2i", 0.298, 0.6006, 0.6079], ["C", "2i", 0.3001, 0.1166, 0.9041], ["C", "2i", 0.3445, 0.8826, 0.273], ["C", "2i", 0.3946, 0.1086, 0.3551], ["C", "2i", 0.4053, 0.2274, 0.9016], ["C", "2i", 0.4136, 0.7724, 0.1889], ["C", "2i", 0.4563, 0.9933, 0.268], ["H", "2i", 0.0371, 0.6359, 0.3195], ["H", "2i", 0.0165, 0.6776, 0.9055], ["H", "2i", 0.0771, 0.1654, 0.4099], ["H", "2i", 0.1552, 0.5122, 0.1213], ["H", "2i", 0.1596, 0.1073, 0.9723], ["H", "2i", 0.1933, 0.1858, 0.5247], ["H", "2i", 0.2012, 0.9729, 0.5195], ["H", "2i", 0.2033, 0.886, 0.3423], ["H", "2i", 0.2521, 0.4421, 0.5058], ["H", "2i", 0.327, 0.688, 0.1913], ["H", "2i", 0.3473, 0.3119, 0.9691], ["H", "2i", 0.4235, 0.6345, 0.5317], ["B", "2i", 0.2372, 0.8846, 0.8397], ["N", "2i", 0.3336, 0.7772, 0.7361], ["N", "2i", 0.3685, 0.0086, 0.8219], ["N", "2i", 0.4953, 0.2133, 0.3521], ["F", "2i", 0.0484, 0.9911, 0.8217], ["F", "2i", 0.224, 0.7741, 0.9726]], "relaxed_in": "r²SCAN+rVV10", "starting_structure": "a measured one from the Crystallography Open Database"}, "values": {"sites": {"C1": {"Vzz_1e21_V_per_m2": 3.06, "asymmetry": 0.09}, "C2": {"Vzz_1e21_V_per_m2": 2.56, "asymmetry": 0.2}, "C3": {"Vzz_1e21_V_per_m2": 2.24, "asymmetry": 0.32}, "C4": {"Vzz_1e21_V_per_m2": 3.15, "asymmetry": 0.09}, "C5": {"Vzz_1e21_V_per_m2": 1.03, "asymmetry": 0.21}, "C6": {"Vzz_1e21_V_per_m2": -2.88, "asymmetry": 0.3}, "C7": {"Vzz_1e21_V_per_m2": 2.45, "asymmetry": 0.3}, "C8": {"Vzz_1e21_V_per_m2": -3.38, "asymmetry": 0.81}, "C9": {"Vzz_1e21_V_per_m2": 2.88, "asymmetry": 0.25}, "C10": {"Vzz_1e21_V_per_m2": -1.17, "asymmetry": 0.72}, "C11": {"Vzz_1e21_V_per_m2": 2.73, "asymmetry": 0.04}, "C12": {"Vzz_1e21_V_per_m2": 4.15, "asymmetry": 0.04}, "C13": {"Vzz_1e21_V_per_m2": -2.81, "asymmetry": 0.67}, "H1": {"Vzz_1e21_V_per_m2": 2.93, "asymmetry": 0.08, "isotope": "2H", "quadrupole_coupling_size_MHz": 0.202, "highest_NQR_line_MHz": 0.156}, "H2": {"Vzz_1e21_V_per_m2": 2.91, "asymmetry": 0.09, "isotope": "2H", "quadrupole_coupling_size_MHz": 0.201, "highest_NQR_line_MHz": 0.155}, "H3": {"Vzz_1e21_V_per_m2": 2.75, "asymmetry": 0.03, "isotope": "2H", "quadrupole_coupling_size_MHz": 0.19, "highest_NQR_line_MHz": 0.144}, "H4": {"Vzz_1e21_V_per_m2": 2.87, "asymmetry": 0.07, "isotope": "2H", "quadrupole_coupling_size_MHz": 0.198, "highest_NQR_line_MHz": 0.152}, "H5": {"Vzz_1e21_V_per_m2": 2.71, "asymmetry": 0.11, "isotope": "2H", "quadrupole_coupling_size_MHz": 0.187, "highest_NQR_line_MHz": 0.146}, "H6": {"Vzz_1e21_V_per_m2": 2.86, "asymmetry": 0.03, "isotope": "2H", "quadrupole_coupling_size_MHz": 0.197, "highest_NQR_line_MHz": 0.15}, "H7": {"Vzz_1e21_V_per_m2": 2.8, "asymmetry": 0.03, "isotope": "2H", "quadrupole_coupling_size_MHz": 0.193, "highest_NQR_line_MHz": 0.146}, "H8": {"Vzz_1e21_V_per_m2": 2.9, "asymmetry": 0.08, "isotope": "2H", "quadrupole_coupling_size_MHz": 0.2, "highest_NQR_line_MHz": 0.154}, "H9": {"Vzz_1e21_V_per_m2": 2.79, "asymmetry": 0.06, "isotope": "2H", "quadrupole_coupling_size_MHz": 0.193, "highest_NQR_line_MHz": 0.148}, "H10": {"Vzz_1e21_V_per_m2": 2.88, "asymmetry": 0.05, "isotope": "2H", "quadrupole_coupling_size_MHz": 0.199, "highest_NQR_line_MHz": 0.152}, "H11": {"Vzz_1e21_V_per_m2": 2.92, "asymmetry": 0.07, "isotope": "2H", "quadrupole_coupling_size_MHz": 0.202, "highest_NQR_line_MHz": 0.155}, "H12": {"Vzz_1e21_V_per_m2": 2.92, "asymmetry": 0.05, "isotope": "2H", "quadrupole_coupling_size_MHz": 0.202, "highest_NQR_line_MHz": 0.154}, "B": {"Vzz_1e21_V_per_m2": -0.45, "asymmetry": 0.07, "Vzz_axis": "towards a neighbouring N", "isotope": "11B", "quadrupole_coupling_size_MHz": 0.441, "highest_NQR_line_MHz": 0.221}, "N1": {"Vzz_1e21_V_per_m2": 7.12, "asymmetry": 0.97, "isotope": "14N", "quadrupole_coupling_size_MHz": 3.52, "highest_NQR_line_MHz": 3.49}, "N2": {"Vzz_1e21_V_per_m2": 3.18, "asymmetry": 0.78, "isotope": "14N", "quadrupole_coupling_size_MHz": 1.57, "highest_NQR_line_MHz": 1.49}, "N3": {"Vzz_1e21_V_per_m2": -11.2, "asymmetry": 0.13, "isotope": "14N", "quadrupole_coupling_size_MHz": 5.56, "highest_NQR_line_MHz": 4.35}, "F1": {"Vzz_1e21_V_per_m2": 14.7, "asymmetry": 0.03}, "F2": {"Vzz_1e21_V_per_m2": 14.6, "asymmetry": 0.03}}}, "ground_state": {"method": "r²SCAN+rVV10", "program": "dft", "energy_above_hull_meV_per_atom": 213, "magnetic_order": "none"}, "notes_on_the_results": {"notes": ["By Löwdin's projections, B's p orbital along the axis of Vzz holds 0.64 electrons, and the two across it 0.54 each on average. These counts move charge from anions to cations, so they compare only between sites with like neighbours, and to about 0.03 electron. In our tests an imbalance of under 0.2 electron followed the gradient poorly.", "Where the asymmetry is near 1, Vzz's sign and axis say little.", "The remaining notes are on the crystal's structure and ground state.", "Its volume ends 6% smaller than in the measured structure from which it began. The calculation leaves out thermal and zero-point expansion.", "In our tests on crystals of molecules, so narrow a gap in r²SCAN+rVV10 was typically 25 to 40% narrower than HSE06's, which may itself be too narrow."]}, "run_times": {"this_property": ["r²SCAN+rVV10 single point with electric field gradients (62 atoms, 75 k-points): 28 s on 16 vCPUs (AMD EPYC).", "r²SCAN+rVV10 single point (62 atoms, 75 k-points): 31 s on 16 vCPUs (AMD EPYC).", "Together these used 16 vCPU-minutes."]}}